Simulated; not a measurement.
{"material": "SnP₃ on 4H-SiC(000-1)", "family": "contacts to silicon carbide", "design": {"semiconductor": "4H-SiC", "face": "(000-1)", "contact": "SnP3"}, "name": "SnP₃ on 4H-SiC(000-1)", "semiconductor": "4H-SiC", "semiconductor_face": "(000-1)", "contact": "SnP3", "contact_structure": "relaxed from COD 1527463", "contact_space_group": "R-3m", "spin": "none, so any magnetic order is left out", "terminating_element": null, "segregated_element": null, "method": "Periodic cells of alternating semiconductor and contact, each with two interfaces and its own orientation of the contact, which takes the strain. The learned potential PET-MAD chose each cell's endings and arrangement. Our DFT code then relaxed all but the semiconductor's middle in r²SCAN (PAW, 480 eV). A barrier joins r²SCAN's Fermi level to the bulk's HSE06 band edges through the electrostatic potential in that middle, with spin–orbit coupling in the valence edge. It is the named face's, and the interface energy is the mean of that face's and the opposite one's. The interface energy is against the bulk semiconductor and the strained contact, whose strain energy is the learned potential's, at the chemical potentials given, which are in the middle of any range that is left free, and against the pure element for any added atoms. That with no reservoir has each cell at the potentials that favour it least, of those that the two crystals allow. A relaxation has settled once its forces are under 0.12 eV/Å and the next step promises under 0.03 eV, or once they are under 0.35 eV/Å and two steps have gained under 0.03 eV.", "check_against_measurements": {"summary": "This method failed its comparison with measurements on such contacts. Against 8 published barriers of cleanly laid or reacted contacts on bare 6H-SiC, it was 0.39 eV off (root mean square), and 0.18 eV too high on average. Seven more, on oxygen-covered 3C-SiC, were 0.71 eV too low. Over all 15, the difference between two contacts was 0.51 eV off, which is worse than the 0.41 eV of predicting none, and had the right sign in only 12 of 23 pairs that differ by 0.2 eV or more. Most compounds, and interface energies, are unchecked. The calculated gaps are 0.11 to 0.14 eV under the measured ones in Hara's thesis (Kyoto University). So these values are this method's, and aren't known to be a real contact's.", "properties": {}}, "notes": ["with one cell, the barrier is that of the arrangement found, and another search could give a different one", "on this polar face the barrier is rough, as the potential's slope in the semiconductor's middle is followed in a straight line to the face", "every interface is clean and at 0 K; the search lets the outer 3 to 4 Å of each crystal mix, which for a reactive metal can take up most or all of the contact, as that may be only 11 Å thick", "the search is short and can miss the lowest arrangement, and the barriers have no image lowering or band bending", "the k-mesh is shifted to leave out the zone's centre, so states at a band's very edge aren't sampled; a negative barrier means that the Fermi level lies in the band, and its size is rough", "VASP supplied the band edges' small steps from the k-mesh to the true extrema, and the spin–orbit shift", "the search could add or remove outer atoms, so the element that meets the contact needn't be the one that usually ends this face"], "electron_barrier_eV": 0.82, "hole_barrier_eV": 2.31, "hse06_band_gap_eV": 3.14, "interface_energy_J_per_m2": 1.56, "interface_energy_with_no_reservoir_J_per_m2": 1.87, "values_are": "means over the cells", "cells_without_a_result": 0, "barrier_standard_error_eV": 0.27, "barrier_standard_error_is": "from the 0.27 eV by which such a contact's cells usually scatter", "chemical_potentials_against_the_elements_eV": {"Si": -0.36, "C": -0.36, "Sn": -0.11, "P": -0.04}, "cells": [{"contact_face": "(11-23)", "contact_strains_percent": [4.7, -5.3], "area_angstrom2": 65.5, "formula": "C72P31Si79Sn11", "electron_barrier_eV": 0.82, "hole_barrier_eV": 2.31, "interface_energy_J_per_m2": 1.56, "rough_electron_barrier_at_the_opposite_face_eV": 0.85, "k_mesh": [6, 2, 1], "largest_force_eV_per_angstrom": 0.229, "relaxation_settled": true, "thickest_mixed_layer_angstrom": 0.0, "contact_atoms": 42, "contact_atoms_over_3.6_angstrom_from_the_semiconductors": 31, "structure_from_the_learned_potential": {"lattice_angstrom": [[4.614, 2.664, 0.0], [-6.152, 10.655, 0.0], [1.394, -5.216, 39.204]], "species": ["P", "Sn", "P", "P", "Sn", "P", "Sn", "Sn", "P", "P", "P", "P", "P", "Si", "Si", "Si", "Si", "Si", "Si", "Si", "Si", "C", "C", "C", "C", "C", "C", "C", "C", "Si", "Si", "Si", "Si", "Si", "Si", "Si", "Si", "C", "C", "C", "C", "C", "C", "C", "C", "Si", "Si", "Si", "Si", "Si", "Si", "Si", "Si", "C", "C", "C", "C", "C", "C", "C", "C", "Si", "Si", "Si", "Si", "Si", "Si", "Si", "Si", "C", "C", "C", "C", "C", "C", "C", "C", "Si", "Si", "Si", "Si", "Si", "Si", "Si", "Si", "C", "C", "C", "C", "C", "C", "C", "C", "Si", "Si", "Si", "Si", "Si", "Si", "Si", "Si", "C", "C", "C", "C", "C", "C", "C", "C", "Si", "Si", "Si", "Si", "Si", "Si", "Si", "Si", "C", "C", "C", "C", "C", "C", "C", "C", "Si", "Si", "Si", "Si", "Si", "Si", "Si", "Si", "C", "C", "C", "C", "C", "C", "C", "C", "Si", "Si", "Si", "Si", "Si", "Si", "Si", "Si", "C", "C", "C", "C", "C", "C", "C", "C", "Si", "Si", "Si", "Si", "Si", "Si", "Si", "P", "P", "P", "P", "Sn", "Sn", "P", "P", "P", "P", "Sn", "P", "P", "P", "Sn", "P", "P", "P", "P", "Sn", "P", "P", "Sn", "P", "P", "P", "P", "Sn", "P"], "cartesian_positions_angstrom": [[-1.494, 7.566, -16.923], [0.996, 7.983, -15.786], [-4.25, 11.796, -15.494], [-6.127, 10.612, -15.187], [-0.732, 5.832, -14.572], [-5.309, 8.858, -14.036], [-2.89, 10.152, -13.278], [4.077, 3.584, -12.885], [1.444, 2.795, -12.621], [-1.78, 7.803, -12.645], [2.792, 5.769, -12.568], [0.733, 4.932, -12.526], [-3.678, 6.706, -12.291], [-3.078, 10.622, -10.489], [-4.533, 7.886, -10.41], [-0.014, 0.037, -10.416], [1.533, 2.676, -10.367], [-3.115, 5.425, -10.372], [-1.516, 7.973, -10.367], [-1.56, 2.737, -10.342], [0.058, 5.305, -10.338], [-1.51, 11.526, -9.93], [-4.597, 11.535, -9.823], [-3.063, 8.868, -9.792], [-1.508, 6.194, -9.791], [3.066, 3.586, -9.771], [1.523, 6.284, -9.747], [0.007, 3.549, -9.723], [-0.038, 8.856, -9.654], [-1.533, 11.537, -7.935], [-4.607, 11.535, -7.9], [-3.076, 8.879, -7.883], [3.079, 3.565, -7.869], [-1.53, 6.209, -7.859], [1.532, 6.243, -7.844], [0.004, 3.554, -7.837], [-0.017, 8.874, -7.808], [-3.068, 12.429, -7.3], [-4.621, 9.762, -7.29], [0.013, 1.771, -7.26], [-3.072, 7.104, -7.256], [1.543, 4.454, -7.252], [-1.554, 9.784, -7.257], [-1.535, 4.442, -7.235], [-0.009, 7.099, -7.219], [-3.071, 12.428, -5.37], [0.007, 1.772, -5.353], [-1.545, 9.777, -5.352], [-4.618, 9.764, -5.367], [-0.004, 7.102, -5.331], [-3.072, 7.108, -5.348], [1.542, 4.443, -5.346], [-1.537, 4.442, -5.337], [-1.539, 11.547, -4.73], [1.544, 0.885, -4.737], [-0.002, 8.886, -4.727], [-3.08, 8.884, -4.73], [1.539, 6.216, -4.718], [-1.541, 6.216, -4.715], [3.079, 3.548, -4.733], [0.004, 3.549, -4.726], [-1.538, 11.543, -2.832], [1.538, 0.888, -2.832], [0.0, 8.879, -2.832], [-3.076, 8.879, -2.832], [1.538, 6.215, -2.832], [-1.538, 6.215, -2.832], [3.076, 3.552, -2.832], [0.0, 3.552, -2.832], [0.0, 10.655, -2.209], [-3.076, 10.655, -2.209], [-3.076, 5.327, -2.209], [-1.538, 7.991, -2.209], [-1.538, 2.664, -2.209], [0.0, 5.327, -2.209], [0.0, 0.0, -2.209], [1.538, 2.664, -2.209], [0.0, 10.655, -0.315], [-3.076, 10.655, -0.315], [-3.076, 5.327, -0.315], [-1.538, 7.991, -0.315], [-1.538, 2.664, -0.315], [0.0, 5.327, -0.315], [0.0, 0.0, -0.315], [1.538, 2.664, -0.315], [-1.538, 11.543, 0.315], [1.538, 0.888, 0.315], [0.0, 8.879, 0.315], [-3.076, 8.879, 0.315], [1.538, 6.215, 0.315], [-1.538, 6.215, 0.315], [3.076, 3.552, 0.315], [0.0, 3.552, 0.315], [-1.538, 11.543, 2.203], [1.538, 0.888, 2.203], [0.0, 8.879, 2.203], [-3.076, 8.879, 2.203], [1.538, 6.215, 2.203], [-1.538, 6.215, 2.203], [3.076, 3.552, 2.203], [0.0, 3.552, 2.203], [-3.076, 12.431, 2.826], [0.0, 1.776, 2.826], [-1.538, 9.767, 2.826], [-4.614, 9.767, 2.826], [0.0, 7.103, 2.826], [-3.076, 7.103, 2.826], [1.538, 4.44, 2.826], [-1.538, 4.44, 2.826], [-3.065, 12.429, 4.709], [0.006, 1.78, 4.701], [-1.537, 9.76, 4.731], [-4.609, 9.759, 4.719], [-0.009, 7.104, 4.734], [-3.08, 7.102, 4.737], [1.536, 4.446, 4.713], [-1.548, 4.446, 4.723], [-1.533, 11.535, 5.358], [1.546, 0.885, 5.318], [-0.002, 8.875, 5.384], [-3.075, 8.876, 5.378], [1.529, 6.218, 5.364], [-1.547, 6.215, 5.386], [3.084, 3.557, 5.317], [-0.008, 3.556, 5.332], [-4.606, 11.541, 7.184], [3.094, 3.561, 7.182], [-0.015, 3.551, 7.205], [-1.531, 11.536, 7.247], [1.524, 6.209, 7.256], [-3.076, 8.88, 7.278], [-0.0, 8.873, 7.285], [-1.549, 6.211, 7.29], [1.551, 2.673, 7.746], [-6.134, 10.662, 7.815], [3.066, 5.32, 7.846], [-3.094, 10.674, 7.875], [-0.009, 5.3, 7.888], [-4.61, 7.985, 7.918], [-1.536, 7.994, 7.937], [1.528, 7.973, 7.937], [1.573, 2.678, 9.581], [0.033, 0.021, 9.692], [3.071, 5.285, 9.738], [-3.117, 10.73, 9.775], [-0.009, 5.247, 9.783], [-4.602, 8.012, 9.828], [-1.526, 8.01, 9.85], [1.535, 7.958, 9.854], [3.089, 3.506, 10.297], [0.022, 3.429, 10.342], [-1.548, 11.576, 10.349], [1.477, 1.02, 10.388], [-1.527, 6.191, 10.425], [-3.071, 8.951, 10.426], [1.525, 6.126, 10.434], [0.035, 8.903, 10.526], [0.551, 2.291, 11.815], [3.442, 3.312, 12.162], [-1.942, 11.611, 12.195], [-2.982, 9.349, 12.277], [-1.237, 6.154, 12.292], [1.13, 5.86, 12.284], [0.161, 9.008, 12.462], [1.592, 3.774, 13.322], [-4.71, 8.485, 13.401], [-2.812, 5.032, 13.457], [-1.55, 8.059, 13.466], [-4.759, 11.238, 15.483], [0.378, 5.923, 16.004], [-1.47, 3.35, 16.552], [-1.526, 10.051, 16.461], [-4.526, 8.844, 16.794], [-0.615, 1.342, 17.043], [-2.826, 6.704, 17.822], [2.439, 2.516, 17.444], [-0.58, 8.231, 17.335], [-1.954, 4.083, 18.59], [-2.52, 11.02, 18.709], [0.778, 5.566, 18.819], [-4.576, 9.422, 19.049], [1.699, 3.55, 19.276], [-3.729, 7.686, 20.152], [-0.432, 2.11, 19.727], [-1.028, 9.191, 20.33], [-5.482, 10.559, 20.811], [0.079, 6.808, 21.281], [-2.696, 12.07, 21.236], [-2.126, 5.457, 21.94], [-1.762, 10.253, 22.155], [-1.355, 3.804, 23.244], [-4.01, 8.919, 22.816], [1.413, 5.28, 23.346]]}, "structure_relaxed_in_r2scan": {"lattice_angstrom": [[4.614, 2.664, 0.0], [-6.152, 10.655, 0.0], [1.352, -4.594, 39.658]], "species": ["P", "Sn", "P", "P", "Sn", "P", "Sn", "Sn", "P", "P", "P", "P", "P", "Si", "Si", "Si", "Si", "Si", "Si", "Si", "Si", "C", "C", "C", "C", "C", "C", "C", "C", "Si", "Si", "Si", "Si", "Si", "Si", "Si", "Si", "C", "C", "C", "C", "C", "C", "C", "C", "Si", "Si", "Si", "Si", "Si", "Si", "Si", "Si", "C", "C", "C", "C", "C", "C", "C", "C", "Si", "Si", "Si", "Si", "Si", "Si", "Si", "Si", "C", "C", "C", "C", "C", "C", "C", "C", "Si", "Si", "Si", "Si", "Si", "Si", "Si", "Si", "C", "C", "C", "C", "C", "C", "C", "C", "Si", "Si", "Si", "Si", "Si", "Si", "Si", "Si", "C", "C", "C", "C", "C", "C", "C", "C", "Si", "Si", "Si", "Si", "Si", "Si", "Si", "Si", "C", "C", "C", "C", "C", "C", "C", "C", "Si", "Si", "Si", "Si", "Si", "Si", "Si", "Si", "C", "C", "C", "C", "C", "C", "C", "C", "Si", "Si", "Si", "Si", "Si", "Si", "Si", "Si", "C", "C", "C", "C", "C", "C", "C", "C", "Si", "Si", "Si", "Si", "Si", "Si", "Si", "P", "P", "P", "P", "Sn", "Sn", "P", "P", "P", "P", "Sn", "P", "P", "P", "Sn", "P", "P", "P", "P", "Sn", "P", "P", "Sn", "P", "P", "P", "P", "Sn", "P"], "cartesian_positions_angstrom": [[-1.644, 7.329, -17.307], [0.965, 7.68, -16.273], [-4.222, 11.643, -15.509], [-6.124, 10.518, -15.125], [-0.718, 5.485, -15.057], [-5.253, 8.791, -14.01], [-2.86, 10.1, -13.22], [4.145, 3.602, -12.9], [1.448, 2.792, -12.617], [-1.71, 7.805, -12.61], [2.753, 5.748, -12.596], [0.7, 4.893, -12.631], [-3.62, 6.753, -12.281], [-3.071, 10.616, -10.492], [-4.519, 7.894, -10.398], [-0.007, 0.035, -10.438], [1.534, 2.675, -10.368], [-3.111, 5.444, -10.371], [-1.52, 7.997, -10.364], [-1.568, 2.733, -10.366], [0.044, 5.314, -10.378], [-1.503, 11.529, -9.909], [-4.597, 11.538, -9.81], [-3.061, 8.874, -9.745], [-1.506, 6.206, -9.771], [3.067, 3.588, -9.765], [1.518, 6.284, -9.76], [0.0, 3.556, -9.736], [-0.034, 8.863, -9.632], [-1.526, 11.54, -7.937], [-4.606, 11.538, -7.904], [-3.074, 8.883, -7.872], [3.078, 3.567, -7.879], [-1.528, 6.212, -7.865], [1.525, 6.246, -7.859], [-0.002, 3.557, -7.854], [-0.017, 8.876, -7.803], [-3.066, 12.432, -7.289], [-4.618, 9.768, -7.269], [0.01, 1.776, -7.255], [-3.069, 7.104, -7.238], [1.538, 4.456, -7.252], [-1.55, 9.788, -7.236], [-1.539, 4.442, -7.234], [-0.008, 7.1, -7.206], [-3.071, 12.43, -5.373], [0.005, 1.775, -5.359], [-1.545, 9.781, -5.348], [-4.618, 9.768, -5.365], [-0.002, 7.102, -5.331], [-3.07, 7.107, -5.346], [1.54, 4.446, -5.353], [-1.538, 4.442, -5.344], [-1.539, 11.551, -4.721], [1.543, 0.889, -4.73], [-0.002, 8.885, -4.719], [-3.079, 8.884, -4.721], [1.54, 6.216, -4.712], [-1.539, 6.215, -4.709], [3.078, 3.551, -4.73], [0.002, 3.552, -4.723], [-1.538, 11.543, -2.832], [1.538, 0.888, -2.832], [0.0, 8.879, -2.832], [-3.076, 8.879, -2.832], [1.538, 6.215, -2.832], [-1.538, 6.215, -2.832], [3.076, 3.552, -2.832], [0.0, 3.552, -2.832], [0.0, 10.655, -2.209], [-3.076, 10.655, -2.209], [-3.076, 5.327, -2.209], [-1.538, 7.991, -2.209], [-1.538, 2.664, -2.209], [0.0, 5.327, -2.209], [0.0, 0.0, -2.209], [1.538, 2.664, -2.209], [0.0, 10.655, -0.315], [-3.076, 10.655, -0.315], [-3.076, 5.327, -0.315], [-1.538, 7.991, -0.315], [-1.538, 2.664, -0.315], [0.0, 5.327, -0.315], [0.0, 0.0, -0.315], [1.538, 2.664, -0.315], [-1.538, 11.543, 0.315], [1.538, 0.888, 0.315], [0.0, 8.879, 0.315], [-3.076, 8.879, 0.315], [1.538, 6.215, 0.315], [-1.538, 6.215, 0.315], [3.076, 3.552, 0.315], [0.0, 3.552, 0.315], [-1.538, 11.543, 2.203], [1.538, 0.888, 2.203], [0.0, 8.879, 2.203], [-3.076, 8.879, 2.203], [1.538, 6.215, 2.203], [-1.538, 6.215, 2.203], [3.076, 3.552, 2.203], [0.0, 3.552, 2.203], [-3.076, 12.431, 2.826], [0.0, 1.776, 2.826], [-1.538, 9.767, 2.826], [-4.614, 9.767, 2.826], [0.0, 7.103, 2.826], [-3.076, 7.103, 2.826], [1.538, 4.44, 2.826], [-1.538, 4.44, 2.826], [-3.066, 12.428, 4.709], [0.006, 1.779, 4.702], [-1.535, 9.76, 4.728], [-4.607, 9.759, 4.717], [-0.005, 7.102, 4.732], [-3.077, 7.1, 4.734], [1.538, 4.443, 4.714], [-1.545, 4.443, 4.723], [-1.531, 11.535, 5.352], [1.545, 0.885, 5.317], [0.001, 8.874, 5.376], [-3.072, 8.875, 5.371], [1.533, 6.216, 5.361], [-1.542, 6.214, 5.379], [3.087, 3.556, 5.318], [-0.005, 3.554, 5.332], [-4.603, 11.541, 7.184], [3.093, 3.559, 7.187], [-0.01, 3.55, 7.208], [-1.528, 11.536, 7.242], [1.53, 6.206, 7.255], [-3.072, 8.878, 7.272], [0.006, 8.872, 7.279], [-1.543, 6.208, 7.285], [1.554, 2.671, 7.752], [-6.132, 10.661, 7.808], [3.072, 5.319, 7.845], [-3.09, 10.672, 7.859], [-0.003, 5.3, 7.882], [-4.606, 7.985, 7.904], [-1.53, 7.994, 7.92], [1.534, 7.972, 7.925], [1.572, 2.667, 9.59], [0.029, 0.018, 9.686], [3.078, 5.28, 9.743], [-3.11, 10.724, 9.759], [0.001, 5.252, 9.783], [-4.601, 8.009, 9.818], [-1.521, 8.012, 9.837], [1.543, 7.959, 9.847], [3.088, 3.498, 10.295], [0.028, 3.433, 10.353], [-1.546, 11.574, 10.334], [1.481, 1.004, 10.385], [-1.518, 6.197, 10.409], [-3.066, 8.948, 10.404], [1.536, 6.129, 10.432], [0.04, 8.9, 10.505], [0.55, 2.28, 11.829], [3.434, 3.305, 12.166], [-1.93, 11.6, 12.191], [-2.992, 9.336, 12.26], [-1.234, 6.154, 12.279], [1.147, 5.86, 12.295], [0.169, 9.005, 12.442], [1.582, 3.76, 13.322], [-4.7, 8.455, 13.383], [-2.803, 5.05, 13.448], [-1.539, 8.071, 13.448], [-4.758, 11.15, 15.567], [0.339, 5.756, 15.991], [-1.478, 3.223, 16.468], [-1.521, 9.98, 16.512], [-4.474, 8.697, 16.816], [-0.652, 1.237, 17.067], [-2.932, 6.62, 18.009], [2.456, 2.34, 17.446], [-0.621, 8.078, 17.286], [-2.129, 3.932, 18.469], [-2.534, 10.9, 18.845], [0.608, 5.393, 18.661], [-4.706, 9.412, 19.108], [1.573, 3.452, 19.131], [-3.766, 7.747, 20.3], [-0.548, 2.08, 19.821], [-0.994, 9.215, 20.682], [-5.502, 10.652, 20.973], [0.271, 6.873, 21.493], [-2.7, 12.179, 21.332], [-2.131, 5.914, 22.422], [-1.768, 10.434, 22.355], [-1.358, 4.164, 23.587], [-4.064, 9.284, 23.092], [1.366, 5.724, 23.891]]}}], "notes_on_the_results": {"notes": ["the search could add or remove atoms at the chemical potentials given, as if from a reservoir, and the interface energy includes what that gained; had the two crystals been their only source, with pure elements left over, the same cells would give 1.87 J/m², or less if those elements reacted in turn"]}, "run_times": ["structure search with the learned potential PET-MAD (193 atoms): 620 s on 16 vCPUs (Intel Xeon).", "r²SCAN relaxation in our DFT code (193 atoms): 527 s on 16 vCPUs (AMD EPYC).", "r²SCAN single point in our DFT code (193 atoms): 253 s on 16 vCPUs (AMD EPYC)."]}